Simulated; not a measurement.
{"formula": "CuZn2AlTe4", "space_group": "I-42m", "property": "point defect", "of": {"defect": "Mg on Cu's site"}, "method": {"name": "r²SCAN+rVV10 supercell at one k-point, searched from several starting structures in PBEsol, corrected for its size, and set against HSE06's band edges", "program": "VASP 6.6.1, with our DFT code for the band edges and the permittivity, and pydefect 0.10.1 for the correction", "known_error": "Twenty donors' levels were 0.15 eV from measured ones on average, but the seven deeper than 0.1 eV were 0.4 off and the worst 1.4; formation energies were 0.5 eV off for Schottky and Frenkel pairs, nearly all in halides, and a like calculation of neutral oxygen vacancies was 0.8 eV off."}, "notes": ["Charges from +1 to −1 were calculated, in a supercell of 48 atoms whose images lie 11.3 Å apart. There, at one mean-value k-point, away from Γ, VASP relaxed nine defect structures with PBEsol, and then, with r²SCAN+rVV10, the best at each charge that the defect held. A relaxation stops, often at its first step in the second functional, once it is predicted to gain under 4 meV more in the first or 8 meV in the second, and that gain is counted. One that runs out of steps may have up to 50 meV left. The size correction (after Kumagai and Oba) uses a static permittivity of 10.2 to 10.3 by axis.", "This Mg has its usual valence at a charge of +1, so at −1 the last electrons may be trapped on the host's atoms beside it, or lie in its own 3s shell. Only the nearest neighbours are listed, so longer bonds may be left out.", "The remaining notes are on the crystal's structure and ground state.", "r²SCAN+rVV10 puts Cu's and Ag's filled d levels too high, so such a compound's gap is typically 0.6 to 1.1 eV too narrow, and can close.", "With spin–orbit coupling a gap in r²SCAN+rVV10 is usually too narrow, so it needn't be nearer the real one than the gap without."], "caution": "Some of these results are doubtful; see the notes after them.", "structure": {"cell": {"a": 6.049, "c": 12.053}, "sites": [["Cu", "2a", 0, 0, 0], ["Zn", "4d", 0, 0.5, 0.25], ["Al", "2b", 0, 0, 0.5], ["Te", "8i", 0.2457, 0.2457, 0.1226]], "relaxed_in": "r²SCAN+rVV10", "starting_structure": "a calculated one from the Alexandria database"}, "values": {"host_band_gap_eV": 2.26, "stable_charges": [1, -1], "transition_levels": [{"charges": "+1/-1", "above_valence_band_eV": 2.06, "below_conduction_band_eV": 0.2}], "formation_energy_with_fermi_level_at_valence_band_top_eV": {"+1": -0.26, "-1": 3.87}, "formation_energy_with_fermi_level_in_mid_gap_eV": 0.87, "growth_for_these_energies": {"favours_the_defect": "most", "chemical_potentials_from_elements_at_0_K_eV": {"Mg": -1.67, "Cu": 0.0}, "in_equilibrium_with": ["elemental Cu", "solid ZnTe from the Materials Project", "solid MgTe from the Materials Project", "solid ZnAl₂Te₄ from the Materials Project"]}}, "ground_state": {"method": "r²SCAN+rVV10", "program": "our DFT code", "energy_above_hull_meV_per_atom": 0, "magnetic_order": "none"}, "notes_on_the_results": {"notes": ["Aligned by the mean electrostatic potential, HSE06's valence-band top lies 0.41 eV below r²SCAN+rVV10's, and its conduction-band bottom 0.16 eV above r²SCAN+rVV10's, whose gap is 1.70 eV with the supercell's settings. These values leave out spin–orbit coupling, which narrows the ground state's gap by 0.18 eV. Unless it is said below, a deep level stays put while those edges move, so its depth changes by that edge's shift.", "The level (+1/−1) takes more than one electron at once (negative U), and there the charge 0 lies 0.18 eV higher by a hydrogen-like estimate.", "At a charge of +1, it has 4 Te at 2.73 Å, where Cu had 4 Te at 2.57 Å. At a charge of −1, it has 4 Te at 2.75 to 2.84 Å and 1 Al at 2.82 Å, where Cu had 4 Te at 2.57 Å, and one Al atom has moved 1.8 Å towards the defect's site.", "At a charge of −1 at least one starting structure didn't settle, or rearranged the whole cell, and is left out.", "With the Fermi level less than 0.26 eV above the valence-band top its energy is below zero, so it would form until it had pushed the Fermi level back."]}, "run_times": {"this_property": ["Our DFT code, r²SCAN single point, 2 runs (8 atoms): 7 s (75 k-points) and 10 s (200 k-points) on 4 vCPUs (AMD EPYC).", "Our DFT code, r²SCAN single point with band energies, 3 runs (8 atoms, 75 k-points): from 7 s (bands at 13 k-points) to 11 s (bands at 49 k-points) on 4 vCPUs (AMD EPYC), summing to 27 s.", "Our DFT code, HSE06 single point with band energies (8 atoms, 75 k-points, bands at 4 k-points): 73 s on 16 vCPUs (AMD EPYC).", "Our DFT code, r²SCAN DFPT Γ-point phonons, permittivity and Born charges with their ground state (8 atoms, 75 k-points, 7×7×7 k-mesh for the density and further k-points of its own for the field's response): 34 s on 16 vCPUs (AMD EPYC).", "pydefect, finite-size charge corrections, 13 runs: 2 to 3 s each on 4 vCPUs (AMD EPYC), summing to 34 s.", "Its runs, timed or not, include those on the perfect crystal, and any on an element, but not those behind its hull of competing phases."]}}